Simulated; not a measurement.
{"formula": "Cs3KBi2O5", "space_group": "Cm", "property": "spin–orbit splittings at the band edges", "method": {"name": "r²SCAN with spin–orbit coupling", "program": "dft", "known_error": "In our tests on 11 semiconductors with no atom heavier than tellurium, r²SCAN's split-off energies were typically 5% under the measured ones (in Carrier and Wei, arXiv:cond-mat/0403409), while its gaps are usually too narrow, and its spin splittings have had only one test against measurement (Sakano et al., arXiv:1205.3005)."}, "notes": ["The bands, and so the gap, were made self-consistent with spin–orbit coupling, with no atom moved.", "The ground state's gap with the coupling is from another run, whose band edges were sought in another way.", "Coordinates of k are in the reciprocal axes of the conventional cell.", "The remaining notes are on the crystal's structure and ground state.", "Without spin–orbit coupling, a wide gap in r²SCAN+rVV10 of an oxide of Bi is typically within about 10% of the measured edge of absorption."], "values": {"r²SCAN_gap_without_the_coupling_eV": 3.07, "r²SCAN_gap_with_the_coupling_eV": 2.95, "valence_top_at": "Γ", "conduction_bottom_at": "near k = (0.18, 0.18, −0.48)", "valence_spin_splitting_meV": 0, "valence_spin_splitting_coefficient_α_eV_Å": "under 0.05", "conduction_spin_splitting_meV": 96, "conduction_spin_splitting_coefficient_α_eV_Å": 0.27}, "structure": {"cell": {"a": 10.547, "b": 6.718, "c": 8.143, "beta": 96.35}, "sites": [["Cs", "2a", 0, 0, 0], ["Cs", "2a", 0.332, 0, 0.2838], ["Cs", "2a", 0.658, 0, 0.6483], ["K", "2a", 0.6673, 0, 0.1453], ["Bi", "2a", 0.0043, 0, 0.4529], ["Bi", "2a", 0.3017, 0, 0.8061], ["O", "2a", 0.1128, 0, 0.6856], ["O", "4b", 0.0878, 0.2307, 0.3466], ["O", "4b", 0.2713, 0.2285, 0.9582]], "relaxed_in": "r²SCAN+rVV10", "starting_structure": "a calculated one from the Open Quantum Materials Database"}, "ground_state": {"method": "r²SCAN+rVV10", "program": "dft", "energy_above_hull_meV_per_atom": 50, "magnetic_order": "none"}, "notes_on_the_results": {"notes": ["Without the coupling, neither edge is a threefold level that lies clear of the other bands, so no split-off energy is given.", "Spins at the valence edge: the band's two branches lie within 1 meV of each other. Near Γ they have no splitting that is linear in k, or one with a coefficient under 0.05 eV Å. The fit gives about 0.011, which is too small to be resolved here.", "Spins at the conduction edge: the band's two branches lie 96 meV apart. The edge lies 0.198 Å⁻¹ from the zone-boundary point k = (0, 0, 0.5), where time reversal makes them meet, and 22 meV lower than the band there. Near that point they part by 2αk, with a linear coefficient α of 0.27 eV Å along [0 1 0], 0.10 along [1 0 −2], and next to nothing at right angles to both. The spins keep mostly to one axis, along [3 0 −2]. Their component along it makes up 93% of their squared length, with each direction of k weighted by its splitting squared. But the spin–orbit field that splits the branches keeps less to one axis than the spins do, since they follow it more fully along some axes than along others. The field's share, which is the largest α² over the sum of α² along α's three principal axes, is 89%, and counts as the overall share. Rashba's pattern makes up 72% of the spins' squared length, with the same weights."]}, "run_times": {"this_property": ["r²SCAN single point, 2 runs (11 atoms): 14 s (36 k-points) and 36 s (144 k-points) on 4 vCPUs (Intel Xeon).", "r²SCAN single point with band energies (11 atoms, 36 k-points, bands at 77 k-points): 7 s on 16 vCPUs (Intel Xeon).", "r²SCAN single point with band energies, 2 runs (11 atoms, 36 k-points): 13 s (bands at 10 k-points) and 21 s (bands at 15 k-points) on 4 vCPUs (Intel Xeon).", "r²SCAN+SOC single point with band energies (11 atoms, 36 k-points, with a search for the band edges over many further k-points): 42 s on 16 vCPUs (Intel Xeon).", "Together these used 19 vCPU-minutes."]}}